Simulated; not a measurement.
{"material": "amorphous Fe₇₅B₁₅Hf₁₀", "nominal_atomic_percent": {"B": 15.0, "Fe": 75.0, "Hf": 10.0}, "how_its_cells_were_made": "The learned potential PET-OMat-S 1.0 cooled 4 melts of about 100 atoms (starting temperature 3500 to 4200 K) at 96 to 120 K/ps, with its pressure corrected to DFT's, to 45% of their starting temperature, and then to 300 K in a few ps. VASP, in r²SCAN at one k-point, with collinear spin from a ferromagnetic start, then relaxed each glass's atoms and volume at 0 K. So fast a quench leaves more disorder than a real glass has, and the composition may really crystallise or unmix.", "cell": "Number 1 of 4. One cell's values scatter about the glass's.", "atoms_in_the_cell": {"B": 14, "Fe": 73, "Hf": 10}, "structure": {"method": "A learned potential's quench, relaxed in r²SCAN by VASP.", "cubic_cell_side_angstrom": 10.496, "positions_angstrom": {"B": [[6.13, 3.17, 10.28], [8.03, 1.97, 7.59], [7.3, 9.04, 10.0], [9.01, 2.86, 0.64], [2.91, 9.48, 6.82], [8.23, 10.18, 2.49], [7.45, 8.85, 3.53], [5.05, 6.46, 3.7], [5.37, 3.81, 8.85], [3.44, 0.12, 10.11], [4.82, 7.64, 5.01], [5.2, 10.04, 1.72], [1.58, 10.04, 3.84], [0.72, 4.99, 1.13]], "Fe": [[10.27, 3.46, 2.12], [7.87, 6.83, 0.97], [7.16, 6.62, 3.37], [10.16, 7.01, 7.38], [8.91, 7.62, 4.89], [9.24, 9.48, 0.41], [3.04, 4.45, 9.23], [2.13, 7.44, 7.33], [9.25, 5.06, 0.31], [5.88, 5.84, 5.48], [3.27, 7.25, 2.95], [5.39, 10.15, 10.03], [3.81, 0.92, 1.41], [9.03, 7.42, 9.47], [6.84, 5.27, 9.68], [8.24, 2.18, 5.4], [4.23, 2.19, 9.85], [9.16, 8.23, 2.55], [6.69, 3.71, 6.94], [8.71, 1.88, 2.93], [4.01, 3.07, 7.47], [1.58, 0.77, 9.87], [1.37, 0.56, 7.37], [6.84, 8.92, 1.48], [6.09, 1.69, 8.48], [8.52, 8.91, 7.03], [6.13, 9.26, 7.98], [10.34, 1.24, 1.08], [0.24, 1.12, 5.04], [9.76, 1.45, 9.23], [3.54, 10.01, 3.2], [2.85, 8.52, 4.99], [0.22, 3.46, 9.92], [1.37, 7.95, 9.64], [4.79, 9.82, 5.7], [4.04, 8.55, 0.88], [8.0, 0.0, 8.78], [9.44, 0.59, 6.91], [0.87, 5.72, 9.52], [4.51, 7.75, 7.03], [2.74, 0.48, 5.28], [3.82, 0.69, 7.86], [5.39, 6.6, 1.54], [3.29, 6.22, 5.26], [5.36, 8.52, 3.27], [6.93, 0.46, 6.46], [4.35, 4.73, 2.76], [5.82, 7.57, 9.75], [5.07, 1.88, 5.73], [2.58, 6.09, 1.01], [9.19, 5.01, 8.34], [4.18, 4.09, 5.33], [10.26, 10.26, 3.01], [8.04, 3.15, 9.32], [1.45, 1.64, 3.09], [10.28, 3.32, 4.53], [10.45, 9.54, 8.67], [2.17, 2.64, 5.67], [9.57, 5.72, 2.91], [3.8, 2.4, 3.57], [10.03, 2.88, 7.12], [0.14, 7.05, 1.08], [1.8, 2.58, 8.4], [3.45, 9.05, 8.83], [6.7, 8.54, 5.44], [7.35, 4.1, 1.34], [0.99, 7.93, 3.3], [4.74, 4.69, 0.29], [3.58, 6.75, 9.48], [5.32, 2.73, 1.7], [8.61, 10.2, 4.72], [0.7, 6.55, 5.14], [4.66, 5.41, 7.6]], "Hf": [[6.22, 0.58, 3.65], [8.86, 5.1, 5.61], [6.58, 3.67, 3.95], [2.4, 3.12, 1.01], [1.63, 9.54, 1.31], [7.26, 1.11, 0.66], [7.19, 6.71, 7.53], [0.46, 9.12, 5.84], [1.52, 4.81, 6.94], [1.77, 4.76, 3.49]]}}, "density": {"method": "The volume that VASP's r²SCAN gave after the learned potential's quench.", "known_error": "Against 31 measured amorphous metals it was 3% high on average, and its root-mean-square error in a change was 9%.", "g_per_cm3": 8.63}}